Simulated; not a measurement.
{"title": "A matched pair for the selective deposition of Ru: RuO₄, with no inhibitor, on Cu(110) and on SiO₂", "precursor": "RuO₄ [ruthenium tetroxide]", "co-reactant": "H₂ [hydrogen]", "series": ["Selective deposition: RuO₄ [ruthenium tetroxide], with no inhibitor, on two surfaces. The first is each member in turn, and the second is amorphous SiO₂ with 4.1 OH per nm²", "Selective deposition: each precursor, with no inhibitor, on two surfaces. The first is bare Cu(110), and the second is amorphous SiO₂ with 4.1 OH per nm²"], "method": "Plane-wave PAW DFT, on periodic slabs. Learned potentials quenched any glass and proposed the poses and paths, and r²SCAN+rVV10 refined the lowest, so it gives the structures, bond lengths and charges. The other functionals' energies are single points on those structures, with hybrids only where the slab has a gap. A lower pose or path may exist, and only a few sorts of first reaction were searched.", "known_errors": "Such calculations failed our test of whether they predict a measured selectivity. A kinetic rule, which we fixed beforehand, turned their energies into a call of growth on one surface, on the other, or with no selectivity. It was right for 22 of 50 published cases (44%), where always saying “no selectivity” is right for 25. Of the 25 selective cases it got 6 and had 3 backwards, and it called 9 of the other 25 selective. Where all the functionals agreed it was right for 19 of 38. On 24 further cases it got 11, as does that same guess. This tests the slabs, the energies and that rule together, and says nothing of any one energy's accuracy. The simpler comparisons of rates that are given here weren't tested themselves, and neither they nor the methods' agreement should be read as a forecast of whether or where a film grows. Each surface is one small, ideal patch, which is taken to stay as it is. A rate is that of the most reactive site that was found, however scarce, so a face with few such sites can seem as reactive as one with many. Steps, grain boundaries, dirt, later reactions, the precursor's decomposition in the gas and the growth of nuclei are left out, so a ratio of first steps' rates isn't a film's selectivity. This method's transition states missed our check against measurements: r²SCAN+rVV10 put 18 of 19, mostly of small molecules on silicon and metals, lower against the gas than experiments do, and was off by 0.38 eV on average (76% of their mean size, or 3.7 decades in a rate at 250 °C), and rev-vdW-DF2 by 0.30 eV (59%). A second check judged r²SCAN+rVV10's mean errors by pass marks that we fixed beforehand. Its measurements are mostly of small molecules, and its desorptions mostly of weakly bound ones, near 200 K. The 55 free-energy barriers to desorption from metals were 22% off, mostly too high, which passes, but is no better than guessing one value for all (rev-vdW-DF2 was 30% off, mostly too low, and misses). Without Au and Ag r²SCAN+rVV10's error is 32%, which would miss. The 31 on bare oxides and graphite were 18% off, which passes (rev-vdW-DF2 was 29% off, and misses). The 20 prefactors of desorption were 1.5 decades off, mostly too high, which only just passes, but is no better than guessing one value for all. The 16 free-energy barriers to a first reaction on metals were 26% off, mostly too low, which misses (rev-vdW-DF2 was 26% off, mostly too low, and misses). The 14 free-energy barriers to a layer's decomposition on metals were 51% off, mostly too high, which misses, and is no better than guessing one value for all (rev-vdW-DF2 was 50% off, and misses). The worst was four times too high, in a perfect layer that left its fragments no free site, and 3 more layers gave no value. The 10 chances that a precursor reacts at a collision were 4.2 decades off, too high in 8, which misses, and is no better than guessing one value for all (rev-vdW-DF2 was 4.0 decades off, too high in 8, and misses). About half of those references are our estimates from the dose that saturates a face, whereas the calculation is for its best site. The 12 chances that H₂ or CH₄ reacts at a collision with a metal were 1.6 decades off, too high in 12, which passes (rev-vdW-DF2 was 1.0 decades off, too high in 10, and passes). The 43 full layers' densities were 27% off, which misses. On metals the outcome was right for 42 of 43 molecules that react on heating, and 18 of 27 that leave whole, which misses. Another 5 of its slowest cases hadn't ended. No rate was checked for a precursor of Mo, Ru or Hf, on a native oxide, or for any precursor on a layer. The SiO₂ slab isn't in its lowest form. The values here count from the slab as it was prepared, unless they say otherwise.", "definitions": "Energies are electronic ones, in eV, with no zero-point term. A binding energy, a top and a reaction energy count from the surface and the molecule apart, and are negative where they lie lower. A reaction's top is its highest saddle, or what stands in for one, and its products may lie higher still. Its barrier is that top above the whole molecule's bound state, as it's given. No barrier was searched between that state and the gas or a path's start, so the desorption barrier is taken as the binding's size. A reaction's values are those of the site where its path was followed, and its product may lie lower at another. A table of the fastest reaction's rates takes each method's own fastest at each temperature. A star marks what is bound to the surface, and ·H a molecule or ligand that has taken up a hydrogen.", "rates": {"about": "Rates are by transition-state theory, from each named method's energies on r²SCAN+rVV10's structures, with a value for each temperature. The spread is the range of the methods' logarithms. rev-vdW-DF2 and optB88-vdW are close kin, so their agreement shows little. Gases are ideal, with their translation, rigid rotation, symmetry number and spin. Calculated vibrations are r²SCAN+rVV10's harmonic ones, of the whole molecule and of the surface's light atoms that it engages. A small imaginary one counts as real, and any under 50 cm⁻¹ is raised to that. Every site is taken to cover 0.2 nm², to match the calculated one, to ignore its neighbours and to trap each molecule that strikes it while it's empty. Desorption follows from that by detailed balance. “At once” marks a constant over kT/h, about 10¹³ s⁻¹, where this theory fails and no spread is given. A reaction's rate is how fast an unreacted site is converted for good, if that were its only reaction. A product can fall back until its by-product leaves, or until a further step uses it up, which is assumed to take a second. Only the time that a site spends unreacted is counted, so a rate can exceed that step's. An H atom that splits off an arriving molecule on a metal is assumed not to return. The rate includes the wait for a molecule, so it can't exceed the collisions, and methods that all reach that limit may still differ on the barrier. Tunnelling, other conformers and a weakly bound molecule's free gliding are left out, so the spread isn't the whole error. These are single steps on an ideal face, and not rates of growth.", "celsius": [150, 250, 350], "pressures_Pa": {"precursor": 10, "co-reactant": 100}}, "surfaces": {"Cu(110)": {"is": "bare Cu(110)", "work_function_eV": {"r²SCAN+rVV10": 4.54}}, "SiO₂": {"is": "amorphous SiO₂ with 4.1 OH per nm²", "note": "This is one patch of 1.5 nm² of one glass, whose sites differ from each other and from other patches'. It has strained small rings, and hollows about 5 Å deep.", "slab's_band_edges_from_the_vacuum_eV": {"r²SCAN+rVV10": {"highest_filled": -8.15, "lowest_empty": -1.93}, "HSE06-D3(BJ)": {"highest_filled": -9.09, "lowest_empty": -1.75}}}}, "precursor_on_the_clean_surfaces": {"Cu(110)": {"cell": "1.08 nm², 72 atoms before the gas, 4×4 k-points and 540 eV", "whole_molecule": {"held_by": "9 bonds between its O and the face's Cu and 4 bonds between its Ru and the face's Cu", "shortest_distances_Å": {"its O to the face's Cu": 1.85, "its Ru to the face's Cu": 2.67}, "its_most_stretched_bond": "Ru–O, by 18%", "bader_charge_of_the_bound_molecule_e": -2.66, "binding_energy_eV": {"r²SCAN+rVV10": -4.95, "rev-vdW-DF2": -3.35, "optB88-vdW": -3.51, "spread": "1.60 eV (32%)"}, "vibrations": "calculated", "desorption": {"log10_prefactor_per_second_at_250_C": 17.4, "log10_rate_constant_per_second": {"r²SCAN+rVV10": [-40.9, -29.7, -22.2], "rev-vdW-DF2": [-21.9, -14.4, -9.3], "optB88-vdW": [-23.8, -15.9, -10.6], "spread": [19.0, 15.3, 12.9]}}}, "fastest_reaction_by_r²SCAN+rVV10_at_250_C": {"equation": "RuO₄ → RuO₃* + O*", "doubts": ["Some of these results are doubtful; see the notes after them."], "sort": "scission of its Ru–O bond", "lengths_at_its_top_Å": {"Ru–O, parting": 2.5}, "bader_charge_of_the_gas's_atoms_at_its_end_e": -2.59, "barrier_eV": {"r²SCAN+rVV10": 0.71, "rev-vdW-DF2": 0.37, "optB88-vdW": 0.44, "spread": "0.34 eV (48%)"}, "top_eV": {"r²SCAN+rVV10": -4.24, "rev-vdW-DF2": -2.98, "optB88-vdW": -3.07, "spread": "1.26 eV (30%)"}, "reaction_energy_eV": {"r²SCAN+rVV10": -4.88, "rev-vdW-DF2": -3.66, "optB88-vdW": -3.79, "spread": "1.22 eV (25%)"}, "vibrations": "calculated", "log10_prefactor_per_second_at_250_C": 12.8, "notes_on_the_results": {"doubts": ["By r²SCAN+rVV10 at 250 °C its product mostly falls back, so its rate rests on the assumed further step, and would be higher if that is quicker, as when its parts move apart on the metal or one of them desorbs.", "Its reaction energy is that of a lower form of the product, to which no way was calculated."]}}, "log10_rate_of_the_fastest_reaction_per_site_per_second": {"r²SCAN+rVV10": [-0.7, -0.6, -0.5], "rev-vdW-DF2": [3.6, 3.0, 2.5], "optB88-vdW": [3.3, 2.7, 2.3], "spread": [4.3, 3.6, 3.0]}}, "SiO₂": {"cell": "1.45 nm², 101 atoms before the gas, 1×1 k-points and 540 eV", "whole_molecule": {"held_by": "no bond or hydrogen bond, going by distances", "shortest_distances_Å": {"its Ru to the face's O": 3.24}, "bader_charge_of_the_bound_molecule_e": -0.02, "binding_energy_eV": {"r²SCAN+rVV10": -0.64, "rev-vdW-DF2": -0.49, "optB88-vdW": -0.7, "HSE06-D3(BJ)": -0.7, "ωB97M-V": -0.62, "spread": "0.21 eV (33%)"}, "vibrations": "calculated", "desorption": {"log10_prefactor_per_second_at_250_C": 15.2, "log10_rate_constant_per_second": {"r²SCAN+rVV10": [8.9, 10.1, 10.9], "rev-vdW-DF2": [10.6, 11.5, 12.1], "optB88-vdW": [8.2, 9.5, 10.4], "HSE06-D3(BJ)": [8.2, 9.6, 10.5], "ωB97M-V": [9.1, 10.3, 11.1], "spread": [2.4, 2.0, 1.7]}}}, "fastest_reaction_by_r²SCAN+rVV10_at_250_C": {"equation": "O–H* + RuO₄ → O–RuO₃(OH)*", "doubts": ["Some of these results are doubtful; see the notes after them."], "sort": "addition of the face's O–H to its oxo ligand", "lengths_at_its_top_Å": {"O–H, parting": 1.39, "H–O, forming": 1.07, "Ru–O, forming": 2.22}, "bader_charge_of_the_gas's_atoms_at_its_end_e": -0.1, "barrier_eV": {"r²SCAN+rVV10": 1.28, "rev-vdW-DF2": 1.2, "optB88-vdW": 1.24, "HSE06-D3(BJ)": 1.5, "ωB97M-V": 1.59, "spread": "0.39 eV (30%)"}, "top_eV": {"r²SCAN+rVV10": 0.64, "rev-vdW-DF2": 0.71, "optB88-vdW": 0.53, "HSE06-D3(BJ)": 0.81, "ωB97M-V": 0.97, "spread": "0.44 eV (69%)"}, "reaction_energy_eV": {"r²SCAN+rVV10": 0.51, "rev-vdW-DF2": 0.62, "optB88-vdW": 0.41, "HSE06-D3(BJ)": 0.64, "ωB97M-V": 0.67, "spread": "0.26 eV (51%)"}, "vibrations": "calculated", "log10_prefactor_per_second_at_250_C": 11.0, "notes_on_the_results": {"doubts": ["By r²SCAN+rVV10 at 250 °C its product mostly falls back, so its rate rests on the assumed further step, and would be higher if that is quicker."]}}, "log10_rate_of_the_fastest_reaction_per_site_per_second": {"r²SCAN+rVV10": [-19.1, -17.8, -16.9], "rev-vdW-DF2": [-20.4, -18.8, -17.7], "optB88-vdW": [-17.9, -16.8, -16.0], "HSE06-D3(BJ)": [-20.7, -19.1, -17.9], "ωB97M-V": [-21.1, -19.4, -18.2], "spread": [3.2, 2.6, 2.2]}}}, "co_reactant_on_the_clean_surface": {"Cu(110)": {"cell": "1.08 nm², 72 atoms before the gas, 4×4 k-points and 510 eV", "whole_molecule": {"held_by": "no bond or hydrogen bond, going by distances", "shortest_distances_Å": {"its H to the face's Cu": 1.76}, "its_most_stretched_bond": "H–H, by 7%", "bader_charge_of_the_bound_molecule_e": -0.01, "binding_energy_eV": {"r²SCAN+rVV10": -0.17, "rev-vdW-DF2": -0.02, "optB88-vdW": 0.02, "spread": "0.19 eV (112%)"}, "vibrations": "calculated", "desorption": {"log10_rate_constant_per_second": {"r²SCAN+rVV10": ["at once", "at once", "at once"], "rev-vdW-DF2": ["at once", "at once", "at once"], "optB88-vdW": ["at once", "at once", "at once"]}}}, "fastest_reaction_by_r²SCAN+rVV10_at_250_C": {"equation": "H₂ → H* + H*", "doubts": ["Some of these results are doubtful; see the notes after them."], "sort": "scission of its H–H bond", "lengths_at_its_top_Å": {"H–H, parting": 1.34}, "bader_charge_of_the_gas's_atoms_at_its_end_e": -0.58, "barrier_eV": {"r²SCAN+rVV10": 0.45, "rev-vdW-DF2": 0.52, "optB88-vdW": 0.57, "spread": "0.12 eV (27%)"}, "top_eV": {"r²SCAN+rVV10": 0.28, "rev-vdW-DF2": 0.49, "optB88-vdW": 0.59, "spread": "0.31 eV (111%)"}, "reaction_energy_eV": {"r²SCAN+rVV10": -0.62, "rev-vdW-DF2": -0.31, "optB88-vdW": -0.25, "spread": "0.37 eV (60%)"}, "vibrations": "calculated", "log10_prefactor_per_second_at_250_C": 12.6, "notes_on_the_results": {"doubts": ["By r²SCAN+rVV10 at 250 °C its H could return within a second, so its rate holds only if that H is carried off."]}}, "log10_rate_of_the_fastest_reaction_per_site_per_second": {"r²SCAN+rVV10": [1.2, 1.8, 2.2], "rev-vdW-DF2": [-1.3, -0.3, 0.5], "optB88-vdW": [-2.4, -1.2, -0.3], "spread": [3.6, 3.0, 2.5]}}}, "comparison": {"about": "These are calculated steps on ideal slabs, and no forecast of whether or where a film grows, even where the methods agree. A rule that we built on such steps called 22 of 50 published cases of selective deposition rightly (44%), where always saying “no selectivity” gets 25. What follows comes from the same states as the rates above. The precursor's uptake is how often an empty site gains it for at least a second. Where the bound molecule stays that long, every collision is assumed to count, less any that a calculated saddle before that state turns back. Otherwise it's the collisions times the chance of its likeliest reaction that leaves its central atom there. It has a range where a product can fall back or carry that atom off, or where the whole molecule, if it ignored its neighbours, would fill most sites but leaves within a second, as the further step that uses that state up takes a second or no time. Where r²SCAN+rVV10 has a by-product leave within that second, its calculated exit is the further step, and gives no range.", "log10_of_the_precursor's_uptake_on_Cu(110)_over_that_on_SiO₂": {"r²SCAN+rVV10": ["11.3 to 23.4", "10.0 to 22.0", "9.1 to 21.1"], "rev-vdW-DF2": ["12.2 to 24.7", "10.7 to 23.1", "9.6 to 21.9"], "optB88-vdW": ["10.1 to 22.2", "9.0 to 21.1", "8.2 to 20.3"], "spread": [2.5, 2.0, 1.6]}, "at_250_C": "By r²SCAN+rVV10, on Cu(110) the precursor binds by 4.9 eV and stays, and is assumed to be taken up at every collision, which is an upper limit, as any barrier on its way in is left out. On SiO₂ the precursor is taken up by reacting (O–H* + RuO₄ → O–RuO₃(OH)*), at under 10^-10 s⁻¹, or at about 10^-6 s⁻¹ if that product, which can fall back, is used up at once. Its calculated uptake is at least tenfold faster on Cu(110) by all 3 methods."}, "run_times": {"about": "Measured hours of all the calculations that this pair draws on, most of which other records share. A card is a GPU.", "programs": ["dft", "dft", "PET-MAD-S 1.6.0", "simple-dftd3 1.7"], "r²SCAN+rVV10": {"core_hours": 622.25}, "rev-vdW-DF2": {"core_hours": 33.14}, "optB88-vdW": {"core_hours": 44.48}, "HSE06-D3(BJ)": {"core_hours": 0.04, "card_hours": 0.03}, "ωB97M-V": {"core_hours": 0.08, "card_hours": 0.05}, "searches, and other runs": {"core_hours": 80.52, "card_hours": 0.03}}}